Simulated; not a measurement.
{"formula": "CuTa2O6", "space_group": "P-1", "property": "effective masses", "method": {"name": "r²SCAN without spin–orbit coupling or phonons, as the bare bands' conductivity masses, averaged over each edge's carriers at 300 K", "program": "Our DFT code and BoltzTraP2 26.3.1", "known_error": "We have no test on magnets or on bands as narrow as its electrons' and holes', whose masses depend strongly on the functional, and whose real carriers often hop as small polarons."}, "notes": ["A carrier's mass is the harmonic mean over directions.", "The distance to the next band is the least at one k-point, among the states within 0.1 eV of the edge.", "The moments are held in their order, which a real crystal may have lost at 300 K. Another order, even of nearly the same energy, can halve or double a heavy mass.", "Values are capped at 50 mₑ. A heavier mass is only rough, and the interpolation's noise can make it far too light.", "The remaining notes are on the crystal's structure and ground state.", "r²SCAN can choose the wrong magnetic order, or give one to a crystal that really has none."], "caution": "Some of these results are doubtful; see the notes after them.", "structure": {"cell": {"a": 3.85, "b": 5.157, "c": 6.447, "alpha": 67.7, "beta": 79.51, "gamma": 71}, "sites": [["Cu", "1a", 0, 0, 0], ["Ta", "2i", 0.1672, 0.2759, 0.3627], ["O", "2i", 0.0128, 0.6831, 0.2949], ["O", "2i", 0.241, 0.2029, 0.1032], ["O", "2i", 0.3141, 0.8219, 0.5727]], "relaxed_in": "r²SCAN", "starting_structure": "a calculated one from the Open Quantum Materials Database"}, "values": {"electron_mass_mₑ": 6.9, "electron_masses_by_direction_mₑ": {"at 9° from b": 2.6, "at 9° from the normal to the bc plane": 30, "at 2° from the normal to the ab plane": "over 50"}, "electron_density_of_states_mass_mₑ": 9.3, "effective_density_of_conduction_states_at_300_K_per_cm3": 7.1e+20, "distance_to_the_next_conduction_band_of_its_spin_eV": 2.07, "hole_mass_mₑ": 4.1, "hole_masses_by_direction_mₑ": {"at 9° from b": 2.0, "at 9° from the normal to the ab plane": 4.7, "at 2° from the normal to the bc plane": "over 50"}, "hole_density_of_states_mass_mₑ": 7.4, "effective_density_of_valence_states_at_300_K_per_cm3": 5.1e+20, "distance_to_the_next_valence_band_of_its_spin_eV": 0.14}, "ground_state": {"method": "r²SCAN", "program": "our DFT code", "energy_above_hull_meV_per_atom": 62, "magnetic_order": "antiferromagnetic"}, "repeats": [{"of": "a calculation of effective masses", "report": ["Carrier masses, on the structure that our DFT code relaxed, by BoltzTraP2 on VASP's bands in r²SCAN without spin–orbit coupling, whose gap is 1.67 eV. They are averaged over the carriers in all of a band edge's valleys at 300 K, with one relaxation time.", "Electrons: 2.61 mₑ at 9° from b, 29.3 at 9° from the normal to the bc plane and 57 at 2° from the normal to the ab plane, with a harmonic mean of 6.90. Their density-of-states mass, with all bands and valleys, is 9.25 mₑ. At the edge's own wavevector, the next band of its spin lies 2.58 eV higher. Among the states within 0.1 eV of the edge, that vertical distance falls to about 2.10 eV.", "Holes: 2.02 mₑ at 9° from b, 4.61 at 9° from the normal to the ab plane and 66 at 2° from the normal to the bc plane, with a harmonic mean of 4.12. Their density-of-states mass, with all bands and valleys, is 7.41 mₑ. At the edge's own wavevector, the next band of its spin lies 0.42 eV lower. Among the states within 0.1 eV of the edge, that vertical distance falls to about 0.13 eV.", "A mass over 50 mₑ is only rough, and the interpolation's noise can make it far too light.", "The magnetic cell is twice as large as the crystal's primitive cell. That folds the bands, so the next band can be the same one, brought from another wavevector.", "Each run chooses its own uniform k-mesh, which here has 252 points, so part of any difference from another run may be the mesh's."], "run_times": {"this_calculation": ["BoltzTraP2, band interpolation and Boltzmann transport (18 atoms, 6 bands, 530 irreducible k-points): 10 s on 4 vCPUs (Intel Xeon)."]}}], "notes_on_the_results": {"notes": ["Electrons: 2.61 mₑ at 9° from b, 29.5 at 9° from the normal to the bc plane and 57 at 2° from the normal to the ab plane, with a harmonic mean of 6.91. Their density-of-states mass, with all bands and valleys, is 9.27 mₑ. At the edge's own wavevector, the next band of its spin lies 2.55 eV higher. Among the states within 0.1 eV of the edge, that vertical distance falls to about 2.07 eV.", "Holes: 2.02 mₑ at 9° from b, 4.68 at 9° from the normal to the ab plane and 67 at 2° from the normal to the bc plane, with a harmonic mean of 4.15. Their density-of-states mass, with all bands and valleys, is 7.45 mₑ. At the edge's own wavevector, the next band of its spin lies 0.43 eV lower. Among the states within 0.1 eV of the edge, that vertical distance falls to about 0.14 eV.", "The gap of these bands, 1.67 eV, is well under HSE06's, 3.94, but HSE06 can overstate the gaps of such compounds, so either may be the nearer.", "The magnetic cell is twice as large as the crystal's primitive cell. That folds the bands, so the next band can be the same one, brought from another wavevector.", "The remaining notes are on the crystal's structure and ground state.", "Another structure of this formula, one from OQMD in space group Pmmm, lies 60 meV per atom below the crystal.", "Another structure of this formula, one from the Materials Project in space group P4_2/mnm, lies 22 meV per atom below the crystal.", "A non-collinear magnetic order, of which none was calculated, is likely to be lower.", "Without a U, the gap in r²SCAN of a compound with moments on an open d shell can be several times too narrow."]}, "run_times": {"this_property": ["Our DFT code, r²SCAN single point with band energies, 6 runs (18 atoms, 196 k-points, spin-polarised): from 18 s (bands at 1 k-point) to 49 s (bands at 115 k-points) on 16 vCPUs, summing to 3.5 min.", "BoltzTraP2, band interpolation and Boltzmann transport (18 atoms, 6 bands, 491 irreducible k-points): 10 s on 4 vCPUs (AMD EPYC).", "Together these used 57 vCPU-minutes."]}}